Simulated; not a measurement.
{"formula": "La2Pd15Au2", "space_group": "R-3m", "property": "Mössbauer parameters", "of": {"nucleus": "197Au"}, "method": {"name": "r²SCAN", "program": "dft", "known_error": "Those of linear gold(I) were 11 to 38% too small, and those of square-planar gold(III) up to 1.9 mm/s off, most of all where the measured one is near zero."}, "notes": ["Spin–orbit coupling is left out, which can move the gradients at and beside Au. In our tests it moved some heavy elements' by next to nothing, and Bi's in Bi₂Se₃ by over half."], "structure": {"cell": {"a": 9.161, "c": 13.608}, "sites": [["La", "6c", 0, 0, 0.3397], ["Pd", "9d", 0.5, 0, 0.5], ["Pd", "18f", 0.3038, 0, 0], ["Pd", "18h", 0.1642, 0.8358, 0.4876], ["Au", "6c", 0, 0, 0.101]], "relaxed_in": "r²SCAN", "starting_structure": "a calculated one from the Alexandria database"}, "values": {"sites": {"Au": {"isomer_shift_mm_per_s": null, "quadrupole_splitting_mm_per_s": 1.1, "Vzz_1e21_V_per_m2": 10.4, "asymmetry": 0, "Vzz_axis": "along c (towards a neighbouring Au)"}}}, "ground_state": {"method": "r²SCAN", "program": "dft", "energy_above_hull_meV_per_atom": 24, "magnetic_order": "none"}, "notes_on_the_results": {"notes": ["The parameters are for atoms at rest. Velocities are for the γ ray of 77.3 keV. The splitting has the sign of eQVzz, for the ground level's tabulated quadrupole moment Q of +547 mb (Stone, IAEA, INDC(NDS)-0833, 2021).", "At Au the isomer shift comes out as +0.59 mm/s.", "By Löwdin's projections in the DFT code, Au's d orbitals hold 9.72 electrons, and dxy + dx²−y² − (dxz + dyz)/2 − dz² is −0.01, with z along the axis of Vzz. These counts move charge from anions to cations, so they compare only between sites with like neighbours, and to about 0.03 electron. A positive imbalance makes Vzz more positive, but uneven p orbitals, which aren't counted, often outweigh it.", "The isomer shift is against a source in Pt, from the density at the nucleus by a straight line that is fitted to the measured shifts of 12 sites. It misses those by nearly a fifth of their range, so the shift isn't given as a value."]}, "run_times": {"this_property": ["r²SCAN single point with electric field gradients (19 atoms, 9×9×9 k-mesh): 2.2 min on 4 vCPUs (Intel Xeon).", "r²SCAN single point with electric field gradients on a coarser k-mesh as a check (19 atoms, 7×7×7 k-mesh): 52 s on 4 vCPUs (Intel Xeon).", "r²SCAN single point (19 atoms, 7×7×7 k-mesh): 17 s on 16 vCPUs (AMD EPYC).", "Together these used 17 vCPU-minutes."]}}